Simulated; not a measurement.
{"formula": "LaPt3Sb", "space_group": "I4mm", "property": "Mössbauer parameters", "of": {"nucleus": "121Sb"}, "method": {"name": "r²SCAN", "program": "dft", "known_error": "In our tests its isomer shifts missed 16 measured ones by 0.5 mm/s on average, and its quadrupole couplings missed 83 measured ones of various elements, three of them Sb's, by 10% in the median."}, "notes": ["The parameters are for atoms at rest. Velocities are for the γ ray of 37.13 keV. The coupling is eQVzz, for the ground level's tabulated quadrupole moment Q of −543 mb (Stone, IAEA, INDC(NDS)-0833, 2021).", "The isomer shift is against InSb, from the density at the nucleus by a straight line that is fitted to the measured shifts of 16 sites. In our tests that line put InSb itself at +0.47 mm/s, and not at zero. How well it ranks similar crystals hasn't been tested.", "Spin–orbit coupling is left out, which can move the gradients at and beside Pt and Sb. In our tests it moved some heavy elements' by next to nothing, and Bi's in Bi₂Se₃ by over half."], "caution": "The crystal's structure or ground state is in some doubt; see the notes after the results.", "values": {"sites": {"Sb": {"isomer_shift_mm_per_s": 2.17, "quadrupole_coupling_mm_per_s": 1.82, "Vzz_1e21_V_per_m2": -4.15, "asymmetry": 0, "Vzz_axis": "along c (towards a neighbouring Pt)"}}}, "structure": {"cell": {"a": 4.22, "c": 11.795}, "sites": [["La", "2a", 0, 0, 0], ["Pt", "2a", 0, 0, 0.4294], ["Pt", "4b", 0, 0.5, 0.2773], ["Sb", "2a", 0, 0, 0.6461]], "relaxed_in": "r²SCAN", "starting_structure": "a guess, made by putting other elements into a known structure and scaling its cell"}, "ground_state": {"method": "r²SCAN", "program": "dft", "energy_above_hull_meV_per_atom": 78, "magnetic_order": "none"}, "notes_on_the_results": {"notes": ["By Löwdin's projections, Sb's valence shell holds 1.54 s and 3.42 p electrons, of which the p orbital along the axis of Vzz holds 1.13 electrons, and the two across it 1.15 each on average. These counts move charge from anions to cations, so they compare only between sites with like neighbours, and to about 0.03 electron. In our tests an imbalance of under 0.2 electron followed the gradient poorly. In a few test crystals an s electron was worth about −19 mm/s of shift, and a p electron +1.", "The remaining notes are on the crystal's structure and ground state.", "The crystal's relaxation moved far from the starting structure."]}, "run_times": {"this_property": ["r²SCAN single point with electric field gradients, 2 runs (5 atoms): 31 s (1,944 k-points) and 50 s (4,000 k-points) on 4 vCPUs (AMD EPYC).", "r²SCAN single point (5 atoms, 864 k-points): 23 s on 4 vCPUs (AMD EPYC).", "Together these used 6.9 vCPU-minutes."]}}